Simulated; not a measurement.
{"formula": "CaY5Sb6", "space_group": "C2/m", "property": "Bader charges", "method": {"name": "r²SCAN+rVV10, with Bader's analysis of the density", "program": "our DFT code", "known_error": "In our tests on over 100 crystals, our DFT code's and VASP's mean charges of an element differed by 0.01 e in the median, and by about 0.3 e at most, in perchlorates, where our DFT code's match a calculation with all the electrons."}, "notes": ["A Bader charge is not an oxidation state: in a salt it's usually smaller, and in an alloy it also counts how the atoms share the space.", "Our own script averages the atoms' charges, and gives any maximum of the density on a bond between two like atoms of a non-metal or metalloid to those atoms.", "Electrons between the atoms, as in an electride, count as an atom's unless the density has a maximum there.", "The values leave out spin–orbit coupling."], "structure": {"cell": {"a": 7.605, "b": 13.166, "c": 7.602, "beta": 109.42}, "sites": [["Ca", "2a", 0, 0, 0], ["Y", "2d", 0, 0.5, 0.5], ["Y", "4g", 0, 0.3327, 0], ["Y", "4h", 0, 0.165, 0.5], ["Sb", "4i", 0.2542, 0, 0.7483], ["Sb", "8j", 0.2466, 0.331, 0.7474]], "relaxed_in": "r²SCAN+rVV10", "starting_structure": "a calculated one from the Alexandria database"}, "values": {"mean_charges_e": {"Ca": 1.4, "Y": 1.74, "Sb": -1.68}, "mean_basin_volumes_Å3": {"Ca": 14.5, "Y": 16.9, "Sb": 43.3}}, "ground_state": {"method": "r²SCAN+rVV10", "program": "our DFT code", "energy_above_hull_meV_per_atom": 22, "magnetic_order": "none"}, "run_times": {"this_property": ["Our DFT code, r²SCAN+rVV10 single point with Bader charges (12 atoms, 294 k-points): 22 s on 16 vCPUs (AMD EPYC)."]}}